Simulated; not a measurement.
{"formula": "BaPt2Ge2", "space_group": "Cmcm", "property": "plasma frequency and Fermi velocity", "method": {"name": "r²SCAN", "program": "The DFT code and BoltzTraP2 26.3.1", "known_error": "In our tests on 28 metals, its plasma frequencies missed the measured ones by 13% in the median and were mostly too high, most of all in the magnets Fe and FeSn, at 1.7 and 2.6 times the measured."}, "notes": ["BoltzTraP2 interpolated the bands from 435 irreducible k-points. The sums over the Fermi surface are at 300 K, without spin–orbit coupling. The plasma frequency is Drude's, unscreened. All electrons are taken to have one mean free path λ, which isn't calculated. Correlations that make electrons heavier are left out."], "values": {"plasma_frequency_eV": 2.73, "rms_fermi_velocity_1e5_m_per_s": 4.93, "resistivity_times_mean_free_path_1e-16_ohm_m2": 34.5, "lowest_plasma_frequency_eV": 2.4, "highest_plasma_frequency_eV": 2.91, "resistivity_times_mean_free_path_along_best_axis_1e-16_ohm_m2": 30.2, "resistivity_times_mean_free_path_along_worst_axis_1e-16_ohm_m2": 39.8}, "structure": {"cell": {"a": 7.088, "b": 5.69, "c": 11.48}, "sites": [["Ba", "4c", 0, 0.2156, 0.25], ["Pt", "8e", 0.2089, 0, 0], ["Ge", "8f", 0, 0.3061, 0.5845]], "relaxed_in": "r²SCAN", "starting_structure": "a calculated one, made by putting other elements into a structure from the Materials Project or the Crystallography Open Database and relaxing it with the learned potential PET-OMat"}, "ground_state": {"method": "r²SCAN", "program": "dft", "energy_above_hull_meV_per_atom": 20, "magnetic_order": "none"}, "notes_on_the_results": {"notes": ["The plasma frequency is 2.91 eV along c, 2.86 along a and 2.40 along b, with a root mean square of 2.73. On their own k-mesh, these sums have 0.27 states per eV and atom at the Fermi level.", "The resistivity times λ is 30.2 × 10⁻¹⁶ Ω m² along a, 35.0 along c and 39.8 along b, with a harmonic mean of 34.5.", "The remaining notes are on the crystal's structure and ground state.", "The crystal lies 20 meV per atom above another structure of this formula, one from OQMD in space group C2/c."]}, "run_times": {"this_property": ["r²SCAN single point with band energies, 5 runs (10 atoms, 216 k-points): from 12 s (bands at 75 k-points) to 26 s (bands at 320 k-points) on 16 vCPUs (AMD EPYC), summing to 98 s.", "BoltzTraP2, band interpolation and Boltzmann transport, 3 runs (10 atoms, 7 bands): from 3 s (75 irreducible k-points) to 4 s (435 irreducible k-points) on 4 vCPUs, summing to 11 s.", "Together these used 27 vCPU-minutes."]}}